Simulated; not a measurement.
{"formula": "Zr2Co5B4", "space_group": "Fmmm", "property": "optical response and colour of a metal", "method": {"name": "r²SCAN", "program": "dft", "known_error": "In our tests on 21 metals, its reflectance near 633 nm missed the measured one by 4 percentage points in the median, but by 19 to 28 in copper, TiN and AuAl₂, and in an earlier test by 38 in VN."}, "notes": ["The spectrum is that of independent particles, without local fields or spin–orbit coupling. The free electrons' damping isn't calculated, but taken as 0.1 eV. The transitions between bands are smeared by 0.1 eV, and their lifetimes, which would smooth peaks and dips, are left out.", "A reflectance is a flat surface's at normal incidence, and the colour is that of its mirror reflection in daylight. They and ε are means over polarisations. The film is free-standing and has that mean ε, and the sunlight is AM1.5G. The sphere is far smaller than the wavelength, and a value for a range is a mean over photon energy.", "The lowest plasmon is taken as the first energy at which ε₁ rises through zero with an ε₂ under 2, or under 5 if that zero is sharp. The strongest peak of energy loss can lie far higher. Over 8 eV ε₁ often grazes zero, so the plasmon can be many eV wide, and another zero could have counted. Its energy hasn't been tested against measurement.", "The remaining notes are on the crystal's structure and ground state.", "r²SCAN puts the magnetic metals Cr, Fe and Co too low in energy beside many of their compounds, so one that has been made can seem unstable, most of all where that element is among its competing phases."], "structure": {"cell": {"a": 4.885, "b": 8.822, "c": 10.626}, "sites": [["Zr", "8i", 0, 0, 0.355], ["Co", "4a", 0, 0, 0], ["Co", "8e", 0.25, 0.25, 0], ["Co", "8f", 0.25, 0.25, 0.25], ["B", "16m", 0, 0.1447, 0.1374]], "relaxed_in": "r²SCAN", "starting_structure": "a calculated one from the Alexandria database"}, "values": {"unscreened_plasma_energy_of_free_electrons_eV": 3.19, "least_unscreened_plasma_energy_over_polarisations_eV": 2.93, "polarisation_of_plasmon_and_onset": "along b", "lowest_plasmon_eV": 18.36, "interband_onset_eV": null, "reflectance_percent": {"450 nm": 49, "550 nm": 51, "633 nm": 56, "650 nm": 57}, "permittivity_at_633_nm": {"ε1": -0.54, "ε2": 23}, "interband_ε2": {"0.5 eV": 46, "0.75 eV": 32, "1 eV": 37, "1.25 eV": 34, "1.5 eV": 27, "2 eV": 22, "3 eV": 13, "5 eV": 10}, "plasmonic_quality_−ε1/ε2_at_633_nm": 0.02, "colour_CIELAB": {"L*": 77, "a*": 3, "b*": 4, "C*": 5}, "sunlight_absorbed_by_an_opaque_piece_percent": 44, "daylight_through_a_10_nm_film_percent": 25, "width_of_hyperbolic_range_eV": 0.0, "absorption_of_a_small_sphere_in_water_um2_per_um3": {"400 to 700 nm": 15, "700 to 1350 nm": 4.5}, "mean_interband_ε2_from_800_to_2500_nm": 34}, "ground_state": {"method": "r²SCAN", "program": "dft", "energy_above_hull_meV_per_atom": 105, "magnetic_order": "none"}, "notes_on_the_results": {"notes": ["The free electrons' plasma energy is 3.19 eV (2.9 along a, 3.4 along b and 3.2 along c). The plasmon is given for light polarised along b, where the crystal conducts best. That polarisation's ε₁ first rises through zero at 0.73 eV, but with an ε₂ of 26 that is too damped to count as a plasmon. The lowest zero that is sharp, or has little loss, is the plasmon at 18.36 eV.", "For light polarised along b, the ε₂ of the transitions between bands is already over 1 at 0.3 eV, the lowest energy that is looked at, so no onset is given. A clear window, in which it stays under 1 just above the plasmon, is looked for only where the plasmon lies under 5 eV.", "At 633 nm, by axis, ε is 5.9 + 22i along a, −2.8 + 20i along b and −4.7 + 25i along c. Depending on the polarisation, it reflects 52% along a, 57% along b and 61% along c, a contrast of 9 points.", "The absorption of a small sphere of it in water has no strong, clear peak between 0.5 and 5 eV, but rises to 40 μm² per μm³ by 5 eV. The sphere's plasmon needs ε₁ near −3.5 and a small ε₂.", "From 5.16 eV to 7.30 eV, ε₁ is negative for one polarisation and positive for another, and that is the widest of several such stretches. But to count as hyperbolic it has to be larger in size than ε₂ in both, and no such range is 0.05 eV wide. Within that stretch it comes nearest at 5.92 eV, where ε is 1.8 + 8.5i along a, 2.4 + 8.6i along b and −1.8 + 8.8i along c."]}, "run_times": {"this_property": ["r²SCAN single point with independent-particle optics (11 atoms, 500 k-points, 250-point k-mesh for the optics, 136 bands, k·p interpolation between the k-points): 2.5 min on 4 vCPUs (Intel Xeon)."]}}